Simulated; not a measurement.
{"formula": "Ba2ZrO4", "space_group": "Pbam", "property": "large polarons", "method": {"name": "r²SCAN, by Fröhlich's model and Feynman's solution of it, from the band masses, the Born charges and the vibrations at Γ", "program": "dft", "known_error": "In our tests on six simple semiconductors and halides, the electrons' coupling lay within 20% of the value that follows from measurements in five (listed by Devreese, arXiv:cond-mat/0004497) and was half of it in CuCl (whose measured phonon we took from memory), and holes, edges of d or f bands and compounds of Pb, Bi or Po weren't tested."}, "notes": ["The remaining notes are on the crystal's structure and ground state.", "The gap in r²SCAN is typically 20 to 30% too narrow, by our tests."], "caution": "Some of these results are doubtful; see the notes after them.", "values": {"electron_frohlich_coupling": null, "electron_polaron_binding_meV": null, "electron_polaron_mass_m_e": null, "hole_frohlich_coupling": null, "hole_polaron_binding_meV": null, "hole_polaron_mass_m_e": null, "mean_longitudinal_polar_phonon_meV": null}, "structure": {"cell": {"a": 6.436, "b": 10.703, "c": 3.453}, "sites": [["Ba", "4g", 0.0628, 0.3228, 0], ["Zr", "2b", 0, 0, 0.5], ["O", "4g", 0.1985, 0.0474, 0], ["O", "4h", 0.1279, 0.8227, 0.5]], "relaxed_in": "r²SCAN", "starting_structure": "a guess, made by putting other elements into a known structure and scaling its cell"}, "ground_state": {"method": "r²SCAN", "program": "dft", "energy_above_hull_meV_per_atom": 120, "magnetic_order": "none"}, "notes_on_the_results": {"notes": ["A vibration at Γ is imaginary, at 59i cm⁻¹, so the crystal would distort. That vibration's kinetic energy is 71% Zr and 21% O. The model can't be solved with that vibration. ε∞, which doesn't depend on the vibrations, is 4.12.", "The remaining notes are on the crystal's structure and ground state.", "The crystal lies 120 meV per atom above another structure of this formula, a measured one (COD 1534861) in space group I4/mmm."]}, "run_times": {"this_property": ["r²SCAN DFPT Γ-point phonons, permittivity and Born charges with their ground state (14 atoms, 48 k-points, further k-points of its own for the field's response): 29 s on 16 vCPUs (AMD EPYC).", "r²SCAN single point with band energies, 5 runs (14 atoms, 48 k-points): from 9 s (bands at 1 k-point) to 22 s (bands at 56 k-points) on 4 vCPUs (AMD EPYC), summing to 73 s.", "r²SCAN single point with band energies (14 atoms, 48 k-points, bands at 197 k-points): 9 s on 16 vCPUs (AMD EPYC).", "Together these used 15 vCPU-minutes."]}}